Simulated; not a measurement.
{"formula": "Rb6MgCl8", "space_group": "Fm-3m", "property": "effective masses", "method": {"name": "r²SCAN+rVV10 without spin–orbit coupling or phonons, as the bare bands' conductivity masses, averaged over each edge's carriers at 300 K", "program": "The DFT code and BoltzTraP2 26.3.1", "known_error": "We have no test on bands as narrow as its holes', whose masses depend strongly on the functional, and whose real carriers often hop as small polarons, while in our tests the electrons' masses of 12 semiconductors were 8% off HSE06's."}, "notes": ["The distance to the next band is the least at one k-point, among the states within 0.1 eV of the edge.", "Spin–orbit coupling splits a degenerate valence top, and in our tests on nine cubic crystals made the holes' density-of-states mass 1.8 times lighter.", "The remaining notes are on the crystal's structure and ground state.", "The gap of a halide in r²SCAN+rVV10 is typically 25 to 35% too narrow, by our tests."], "values": {"electron_mass_mₑ": 0.53, "electron_density_of_states_mass_mₑ": 0.52, "effective_density_of_conduction_states_at_300_K_per_cm3": 9.3e+18, "conduction_bottom_at": "Γ", "distance_to_the_next_conduction_band_eV": 1.63, "hole_mass_mₑ": 4.3, "hole_density_of_states_mass_mₑ": 13, "effective_density_of_valence_states_at_300_K_per_cm3": 1.2e+21, "valence_top_at": "X", "distance_to_the_next_valence_band_eV": 0.0}, "structure": {"cell": {"a": 12.837}, "sites": [["Rb", "24d", 0, 0.25, 0.25], ["Mg", "4a", 0, 0, 0], ["Cl", "8c", 0.25, 0.25, 0.25], ["Cl", "24e", 0.1998, 0, 0]], "relaxed_in": "r²SCAN+rVV10", "starting_structure": "a calculated one, made by putting other elements into a structure from the Materials Project or the Crystallography Open Database and relaxing it with the learned potential PET-OMat"}, "ground_state": {"method": "r²SCAN+rVV10", "program": "dft", "energy_above_hull_meV_per_atom": 39, "magnetic_order": "none"}, "notes_on_the_results": {"notes": ["Two bands meet at the valence top, to within 5 meV."]}, "run_times": {"this_property": ["r²SCAN+rVV10 single point with band energies, 2 runs (15 atoms, 16 k-points): 10 s (bands at 1 k-point) and 16 s (bands at 10 k-points) on 4 vCPUs (Intel Xeon).", "r²SCAN+rVV10 single point with band energies, 4 runs (15 atoms, 16 k-points): from 14 s (bands at 73 k-points) to 46 s (bands at 320 k-points) on 16 vCPUs (Intel Xeon), summing to 1.7 min.", "BoltzTraP2, band interpolation and Boltzmann transport (15 atoms, 15 bands, 117 irreducible k-points): 5 s on 4 vCPUs (AMD EPYC).", "Together these used 30 vCPU-minutes."]}}